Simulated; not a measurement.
{"formula": "Na4Np3TaN8", "space_group": "R-3m", "property": "Mössbauer parameters", "of": {"nucleus": "237Np"}, "method": {"name": "r²SCAN", "program": "dft", "known_error": "In our tests its isomer shifts missed 6 measured ones by 6 mm/s on average, of a range of 92."}, "notes": ["The parameters are for atoms at rest. They are calculated with harder PAW data than usual. Velocities are for the γ ray of 59.54 keV. The coupling is eQVzz, for the ground level's tabulated quadrupole moment Q of +3886 mb (Stone, IAEA, INDC(NDS)-0833, 2021).", "The isomer shift is against NpAl₂, from the density at the nucleus by a straight line that is fitted to the measured shifts of 6 sites. So few sites, of which only one is in a metal, make the known error itself unsure. The one of Np(VI) was missed by 16 mm/s when it was left out of the fit. We haven't compared this nucleus's calculated couplings with measured ones.", "Spin–orbit coupling is left out, which can move the gradients at and beside Np and Ta. In our tests it moved some heavy elements' by next to nothing, and Bi's in Bi₂Se₃ by over half.", "The gradients are those of the magnetic state, whose order, uneven filling of the orbitals or slight distortion can give a site a gradient or an asymmetry that the structure's symmetry forbids.", "The remaining notes are on the crystal's structure and ground state.", "A partly filled 5f shell has several states in r²SCAN, and a calculation can end in one that is up to 0.1 eV per atom above the lowest, with another gap and another ranking of the magnetic orders. In our tests, r²SCAN's volumes for metals with moments on uranium, plutonium or americium ran from 6% too small to 15% too large.", "The ground state's moments on neptunium are the spins alone, without the orbital moments that spin–orbit coupling brings. The real moments on neptunium, and their order, may be quite different, and in many such metals they vanish.", "DFT can miss strong correlation in the 5f bands of neptunium, so the real states at the Fermi level may be quite different.", "r²SCAN can give a metal moments that are too large, or that the real one lacks, and can choose the wrong order."], "caution": "The crystal's structure or ground state is in some doubt; see the notes after the results.", "structure": {"cell": {"a": 6.767, "c": 16.906}, "sites": [["Na", "3a", 0, 0, 0], ["Na", "9e", 0.5, 0, 0], ["Np", "9d", 0.5, 0, 0.5], ["Ta", "3b", 0, 0, 0.5], ["N", "6c", 0, 0, 0.2293], ["N", "18h", 0.1595, 0.8405, 0.5626]], "relaxed_in": "r²SCAN", "starting_structure": "a calculated one from the Alexandria database"}, "values": {"sites": {"Np": {"isomer_shift_mm_per_s": -30, "quadrupole_coupling_mm_per_s": null}}}, "ground_state": {"method": "r²SCAN", "program": "dft", "energy_above_hull_meV_per_atom": 39, "magnetic_order": "ferromagnetic", "kind_of_order_is_decided_in_this_method": false}, "notes_on_the_results": {"notes": ["At Np the calculation gives a quadrupole coupling eQVzz of +145.86 mm/s, from Vzz = +74.5 at 71° to its shortest bond (to N) and η = 0.12, with Vzz in 10²¹ V/m².", "No quadrupole coupling is given as a value, since the f shell may be partly filled, and this calculation can't be relied on for which of its orbitals are filled.", "No hyperfine field is given, since at Np it usually comes mostly from the 5f electrons' orbital moment, which needs spin–orbit coupling.", "The remaining notes are on the crystal's structure and ground state.", "The magnetic order is undecided, since the lowest states are too close to rank with confidence.", "The ground state's bands, in r²SCAN, touch or overlap only slightly, and that functional can close a real gap."]}, "run_times": {"this_property": ["r²SCAN single point with electric field gradients, 2 runs (16 atoms, spin-polarised, 800 eV cutoff): 2.7 min (432 k-points) and 2.8 min (1,024 k-points) on 16 vCPUs."]}}